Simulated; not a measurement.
{"formula": "YCu6Zn6", "space_group": "Immm", "property": "relaxed structure and formation energy", "method": {"name": "r²SCAN", "program": "dft", "known_error": "On alloys and other crystals with few anions or none in our tests, it missed measured formation enthalpies by 0.05 eV per atom and volumes by 1.5% on average. Its competing phases and elements may have used any of our builds. Put on one zero, their energies agreed within 0.13 meV per atom in nine of ten, but about one magnetic run in fifty ended in another state."}, "notes": ["A learned potential took the relaxation's first steps, and DFT finished it. No distortion of lower symmetry was looked for, except any that an order of spins or orbitals brings, so the crystal may be unstable against one.", "The hull is built from a list of measured and predicted phases of these elements, in the same method. Most of those were relaxed by a learned potential and then loosely by DFT, which in a few left the potential's cell as it was.", "In our tests the cohesive energies of 22 transition metals missed by 0.4 eV per atom on average, and a compound carries its elements' errors in proportion.", "The states at the Fermi level are averaged over about 0.1 eV.", "A label such as Cu1 counts that element's sites, in the structure's order.", "The formation energy is relative to hcp Y (ferromagnetic in r²SCAN, unlike the real metal; the moments lower that metal by about 40 meV per Y atom), fcc Cu and hcp Zn.", "Our list of phases has no other structure of this formula, so none was compared."], "structure": {"cell": {"a": 4.855, "b": 8.561, "c": 8.687}, "sites": [["Y", "2a", 0, 0, 0], ["Cu", "4h", 0, 0.2757, 0.5], ["Cu", "8k", 0.25, 0.25, 0.25], ["Zn", "4g", 0, 0.3484, 0], ["Zn", "4i", 0, 0, 0.352], ["Zn", "4j", 0.5, 0, 0.2093]], "relaxed_in": "r²SCAN", "before_relaxation": {"source": "a calculated one from the Alexandria database", "space_group": "Immm", "cell": {"a": 4.94, "b": 8.672, "c": 8.797}, "sites": [["Y", "2a", 0, 0, 0], ["Cu", "4h", 0, 0.2757, 0.5], ["Cu", "8k", 0.25, 0.25, 0.25], ["Zn", "4g", 0, 0.3476, 0], ["Zn", "4i", 0, 0, 0.3509], ["Zn", "4j", 0.5, 0, 0.2051]]}}, "values": {"formation_energy_eV_per_atom": -0.195, "energy_above_hull_meV_per_atom": 20, "cohesive_energy_eV_per_atom": 2.99, "band_gap_eV": 0.0, "states_at_fermi_level_per_eV_per_atom": 0.39, "unenhanced_sommerfeld_coefficient_mJ_per_K2_per_mol_of_atoms": 0.93, "density_g_per_cm3": 7.93, "volume_Å3_per_atom": 13.89, "magnetic_order": "none", "dimensions_of_bonding": 3, "is_polar": false, "nearest_neighbours_Å": {"Cu–Cu": 2.43, "Cu–Zn": 2.49, "Zn–Zn": 2.57, "Y–Zn": 2.98}, "neighbours": {"Y": "8 Zn (2 at 2.98, 4 at 3.03 and 2 at 3.06 Å) and 12 Cu (4 at 3.10 and 8 at 3.28 Å)", "Cu1": "4 Cu at 2.50 Å, 6 Zn (2 at 2.64, 2 at 2.65 and 2 at 2.69 Å) and 2 Y at 3.10 Å [distorted icosahedron]", "Cu2": "4 Cu (2 at 2.43 and 2 at 2.50 Å), 6 Zn (2 at 2.49, 2 at 2.62 and 2 at 2.63 Å) and 2 Y at 3.28 Å [icosahedron]", "Zn1": "7 Zn (1 at 2.60, 2 at 2.84 and 4 at 3.04 Å), 6 Cu (4 at 2.63 and 2 at 2.65 Å) and 1 Y at 2.98 Å", "Zn2": "7 Zn (1 at 2.57, 2 at 2.73 and 4 at 3.04 Å), 6 Cu (4 at 2.62 and 2 at 2.69 Å) and 1 Y at 3.06 Å", "Zn3": "6 Cu (4 at 2.49 and 2 at 2.64 Å), 4 Zn (2 at 2.73 and 2 at 2.84 Å) and 2 Y at 3.03 Å [distorted icosahedron]"}, "lowest_mixture_of_other_formulas": [{"formula": "Cu3Zn", "space_group": "Pm-3m", "share_of_atoms": 0.431, "formation_energy_eV_per_atom": -0.076, "structure_is_by_analogy": true}, {"formula": "Y2Cu3Zn14", "space_group": "R-3m", "share_of_atoms": 0.292, "formation_energy_eV_per_atom": -0.3, "structure_is_from": "our own calculations"}, {"formula": "YCu2Zn3", "space_group": "P6/mmm", "share_of_atoms": 0.277, "formation_energy_eV_per_atom": -0.342, "structure_is_by_analogy": true}], "energy_above_that_mixture_meV_per_atom": 20}, "notes_on_the_results": {"notes": ["The relaxed crystal is itself among the listed phases, one from Alexandria.", "No lower state came from starting with parallel spins."]}, "run_times": {"relaxation_and_ground_state": ["The learned potential PET-MAD, first guess at the structure, which DFT may not use (13 atoms): 14 s on 4 vCPUs (AMD EPYC).", "r²SCAN single point, 4 runs (13 atoms): from 13 s (48 k-points, spin-polarised) to 28 s (160 k-points, spin-polarised, light settings) on 4 vCPUs (AMD EPYC), summing to 83 s.", "r²SCAN single point (13 atoms, 500 k-points): 11 s on 16 vCPUs (AMD EPYC).", "r²SCAN relaxation, 2 runs (13 atoms, 5 steps): 11 s (256 k-points) and 18 s (500 k-points) on 16 vCPUs (AMD EPYC).", "r²SCAN single point with band energies (13 atoms, 256 k-points, bands at 228 k-points): 19 s on 16 vCPUs (AMD EPYC).", "Together these used 22 vCPU-minutes."]}}